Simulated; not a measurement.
{"formula": "CdHf2TeO8", "space_group": "Cmmm", "property": "orbital make-up of the electronic states", "method": {"name": "r²SCAN, with Löwdin's projections of the states", "program": "our DFT code", "known_error": "In our tests on 61 crystals, our DFT code and VASP agreed within 0.05 eV on a centre and 1 point on a share nine times in ten, but another choice of orbitals often changes a share by 10 to 60% of itself, and typically moves a centre by 0.1 eV, or by 0.3 for an early metal's d and 0.7 for a metal's p."}, "notes": ["Our DFT code projects the states on free atoms' orbitals, made orthogonal by Löwdin's method, and our own script averages over energy, so counts and shares are approximate.", "A shell's centre is the mean energy of the middle 80% of its filled states, over all its element's atoms, and its marks are the means around their 10% and 90% points. Its count includes its share of the bonds, so a formally empty shell has one too.", "What a shell has below the lowest energy that is counted, as in the 2s bands of N, O and F, is left out, so its count can be short.", "In our tests against measurement (in arXiv:1505.05245 and arXiv:2007.11150), r²SCAN put the d states of Zn and Cd 1.6 to 3.2 eV too high.", "Energies are from the valence-band top, and states are counted down to −12 eV, or −17 for Cd 4d and Te 5s. A shell may have gaps between its marks, so its centre is a mean and needn't be a level. Weight in a distant band can pull a mark far out, and the centre too.", "The shares of the highest filled and the lowest empty state are means over any states that are degenerate with them. Those within 0.3 eV can differ, since a flatter band nearby can outweigh that state.", "The rest of the states lies in shells that aren't named, such as most elements' outer s, or in no orbital, as between the atoms. Most metals' empty p shells aren't projected on, so their neighbours' counts and shares take in part of that weight.", "These states are calculated without spin–orbit coupling, which would split Hf 5d and Te 5p.", "The remaining notes are on the crystal's structure and ground state.", "The gap in r²SCAN is typically 20 to 30% too narrow, by our tests."], "structure": {"cell": {"a": 6.74, "b": 6.799, "c": 6.548}, "sites": [["Cd", "2a", 0, 0, 0], ["Hf", "4l", 0, 0.5, 0.2444], ["Te", "2d", 0, 0, 0.5], ["O", "4i", 0, 0.3177, 0], ["O", "4j", 0, 0.2884, 0.5], ["O", "8o", 0.1962, 0, 0.2887]], "relaxed_in": "r²SCAN", "starting_structure": "a calculated one from the Alexandria database"}, "values": {"filled_shells": {"Cd 4d": {"electrons_per_atom": 9.9, "centre_eV": -6.08, "lower_mark_eV": -6.7, "upper_mark_eV": -3.6}, "Hf 5d": {"electrons_per_atom": 1.7, "centre_eV": -3.49, "lower_mark_eV": -6.1, "upper_mark_eV": -1.7}, "Te 5s": {"electrons_per_atom": 0.7, "centre_eV": -9.88, "lower_mark_eV": -10.5, "upper_mark_eV": -9.2}, "Te 5p": {"electrons_per_atom": 1.2, "centre_eV": -5.94, "lower_mark_eV": -6.8, "upper_mark_eV": -4.1}, "O 2p": {"electrons_per_atom": 5.0, "centre_eV": -2.68, "lower_mark_eV": -5.8, "upper_mark_eV": -0.9}}, "shares_within_0.3_eV_of_the_valence_band_top_percent": {"O 2p": 82, "Cd 4d": 13, "Hf 5d": 2, "the rest": 4}, "shares_within_0.3_eV_of_the_conduction_band_bottom_percent": {"Te 5s": 29, "O 2p": 27, "Hf 5d": 25, "the rest": 19}, "shares_of_the_highest_filled_state_percent": {"O 2p": 81, "Cd 4d": 14, "Hf 5d": 1, "the rest": 3}, "shares_of_the_lowest_empty_state_percent": {"Te 5s": 30, "O 2p": 27, "Hf 5d": 22, "the rest": 21}}, "ground_state": {"method": "r²SCAN", "program": "our DFT code", "energy_above_hull_meV_per_atom": 34, "magnetic_order": "none"}, "run_times": {"this_property": ["Our DFT code, r²SCAN single point with density of states (12 atoms, 144 k-points, 1,296-point k-mesh for the density of states): 24 s on 16 vCPUs (Intel Xeon)."]}}